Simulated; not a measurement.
{"formula": "BaLaON", "space_group": "Pmc2_1", "property": "spin–orbit splittings at the band edges", "method": {"name": "r²SCAN with spin–orbit coupling", "program": "dft", "known_error": "In our tests on 11 semiconductors with no atom heavier than tellurium, r²SCAN's split-off energies were typically 5% under the measured ones (in Carrier and Wei, arXiv:cond-mat/0403409), while its gaps are usually too narrow, and its spin splittings have had only one test against measurement (Sakano et al., arXiv:1205.3005)."}, "notes": ["The bands, and so the gap, were made self-consistent with spin–orbit coupling, with no atom moved.", "Coordinates of k are in the reciprocal axes of the conventional cell.", "The remaining notes are on the crystal's structure and ground state.", "The gap in r²SCAN is typically 20 to 30% too narrow, by our tests."], "values": {"r²SCAN_gap_without_the_coupling_eV": 1.48, "r²SCAN_gap_with_the_coupling_eV": 1.47, "valence_top_at": "near k = (0.5, 0.33, 0)", "conduction_bottom_at": "Γ", "valence_spin_splitting_meV": 18, "valence_spin_splitting_coefficient_α_eV_Å": 0.07, "conduction_spin_splitting_meV": 0, "conduction_spin_splitting_coefficient_α_eV_Å": "under 0.05"}, "structure": {"cell": {"a": 4.353, "b": 7.553, "c": 5.715}, "sites": [["Ba", "2a", 0, 0.1702, 0], ["La", "2b", 0.5, 0.3409, 0.5087], ["O", "2a", 0, 0.194, 0.4737], ["N", "2b", 0.5, 0.3583, 0.926]], "relaxed_in": "r²SCAN", "starting_structure": "a calculated one from the Open Quantum Materials Database"}, "ground_state": {"method": "r²SCAN", "program": "dft", "energy_above_hull_meV_per_atom": 85, "magnetic_order": "none"}, "notes_on_the_results": {"notes": ["Without the coupling, neither edge is a threefold level that lies clear of the other bands, so no split-off energy is given.", "Spins at the valence edge: the band's two branches lie 18 meV apart. The edge lies 0.139 Å⁻¹ from the zone-boundary point k = (0.5, 0.5, 0), where time reversal makes them meet, and under 1 meV higher than the band there. Near that point they part by 2αk, with a linear coefficient α of 0.07 eV Å along [0 1 0], under 0.05 along [1 0 0], and next to nothing at right angles to both. The spins mix Rashba's pattern with Dresselhaus's. Their component along any one axis makes up at most 87% of their squared length, with each direction of k weighted by its splitting squared. Rashba's pattern makes up 16% of the spins' squared length, with the same weights.", "Spins at the conduction edge: the band's two branches lie within 1 meV of each other. Near Γ they have no splitting that is linear in k, or one with a coefficient under 0.05 eV Å. The fit gives about 0.013, which is too small to be resolved here."]}, "run_times": {"this_property": ["r²SCAN+SOC single point with band energies (8 atoms, 48 k-points, with a search for the band edges over many further k-points): 34 s on 16 vCPUs (AMD EPYC)."]}}